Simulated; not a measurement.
{"formula": "In2GeS4", "space_group": "Pnma", "property": "point defect", "of": {"defect": "N on S's site", "site": ["S", "4c", 0.0889, 0.25, 0.4478]}, "method": {"name": "r²SCAN supercell at one k-point, searched from several starting structures in PBEsol, corrected for its size, and set against HSE06's band edges", "program": "VASP 6.6.1, with our DFT code for the band edges and the permittivity, and pydefect 0.10.1 for the correction", "known_error": "Twenty-four acceptors' levels were 0.26 eV from measured ones on average, and mostly too deep, and localised holes were up to 0.8 eV too deep; formation energies were 0.5 eV off for Schottky and Frenkel pairs, nearly all in halides, and a like calculation of neutral oxygen vacancies was 0.8 eV off."}, "notes": ["N₂ is taken as no richer than at 1000 K and 1 bar, and all else is at 0 K."], "caution": "Some of these results are doubtful; see the notes after them.", "values": {"host_band_gap_eV": 1.29, "stable_charges": [1, 0, -1], "transition_levels": [{"charges": "+1/0", "above_valence_band_eV": 0.36, "below_conduction_band_eV": 0.94}, {"charges": "0/-1", "above_valence_band_eV": 0.4, "below_conduction_band_eV": 0.9, "kind": "hole localised at the defect"}], "formation_energy_with_fermi_level_at_valence_band_top_eV": {"+1": 2.19, "0": 2.55, "-1": 2.95}, "formation_energy_with_fermi_level_in_mid_gap_eV": 2.3, "growth_for_these_energies": {"favours_the_defect": "most", "chemical_potentials_from_elements_at_0_K_eV": {"N": -1.03, "S": -0.6}, "in_equilibrium_with": ["the phases into which the crystal would decompose, in its place", "elemental Ge", "N₂ gas at 1000 K and 1 bar", "solid GeS₂ from the Materials Project"]}, "unpaired_electrons": {"+1": 0, "0": 1, "-1": 0}}, "structure": {"cell": {"a": 12.707, "b": 3.891, "c": 12.839}, "sites": [["In", "4c", 0.0711, 0.25, 0.0955], ["In", "4c", 0.1247, 0.25, 0.6371], ["Ge", "4c", 0.3189, 0.25, 0.8662], ["S", "4c", 0.0889, 0.25, 0.4478], ["S", "4c", 0.265, 0.25, 0.1877], ["S", "4c", 0.3803, 0.25, 0.4741], ["S", "4c", 0.4673, 0.25, 0.7421]], "relaxed_in": "r²SCAN", "starting_structure": "a guess, made by putting other elements into another crystal's structure, and relaxing or resizing it with learned potentials"}, "ground_state": {"method": "r²SCAN", "program": "our DFT code", "energy_above_hull_meV_per_atom": 43, "magnetic_order": "none"}, "notes_on_the_results": {"notes": ["Charges from +1 to −1 were calculated, in a supercell of 84 atoms whose images lie 11.7 Å apart. There, at one mean-value k-point, away from Γ, VASP relaxed twelve defect structures with PBEsol, and then, with r²SCAN, the best at each charge that the defect held. A relaxation stops, often at its first step in the second functional, once it is predicted to gain under 4 meV more in the first or 8 meV in the second, and that gain is counted. One that runs out of steps may have up to 50 meV left. The size correction (after Kumagai and Oba) uses a static permittivity of 13 to 21 by axis. Of three sites it is on the one that is lowest at a charge of −1, by 0.01 and 1.02 eV in PBEsol. Its other charges were started only there, and on another site its levels may differ. Of the four sites that S has, only three were calculated.", "Aligned by the mean electrostatic potential, HSE06's valence-band top lies 0.27 eV below r²SCAN's, and its conduction-band bottom 0.13 eV above r²SCAN's, whose gap is 0.90 eV with the supercell's settings. Unless it is said below, a deep level stays put while those edges move, so its depth changes by that edge's shift.", "At the level (0/−1) the hole is localised on and around one Ge (one with 1 N and 2 S neighbours). Its energy is taken from the orbital that it empties, in the distorted cell with that orbital filled, since r²SCAN would spread it out, and moves with the valence-band top from r²SCAN to HSE06. In our tests holes that spread this far over their neighbours came out 0.2 to 0.3 eV too deep in a cell of the usual size.", "At a charge of −1, it has 2 Ge at 1.93 Å and 1 In at 2.12 Å, where S had 1 In at 2.47 Å and 2 Ge at 2.50 Å, and lies 0.4 Å off the site. At a charge of +1, it has 1 S at 1.71 Å, 1 Ge at 1.94 Å and 1 In at 2.14 Å, where S had 1 In at 2.47 Å and 2 Ge at 2.50 Å (of which 1 Ge is now 4.23 Å away), and lies 1.2 Å off the site. At a charge of 0 the defect has the localised hole. 28% of its orbital is on one Ge, with 19% on one N and 22% in all on two S nearby. The Ge's bond to N, of 1.93 Å, shortens by 0.04 Å, and its 2 bonds to S, of 2.58 to 2.76 Å, shorten by between 0.18 and 0.29 Å. The Ge moves 0.27 Å relative to those neighbours. Another bond of 2.47 Å, between one Ge and one S, lengthens by 0.15 Å.", "These energies put the crystal 43 meV per atom above its competing phases of other formulas, so it is taken as level with them, which narrows the chemical potentials' range or fixes them.", "The following capture's numbers are only for information, and aren't settled, since the carrier is loosely trapped, and in GaN such a one's emission came out 0.8 eV too low. At a charge of 0 the defect can capture an electron from the conduction-band bottom, which frees 0.90 eV. The atoms then move, by 3.8 amu^½ Å in mass-weighted distance, and give 0.46 eV to phonons, so the emission peaks at 0.44 eV. Of that relaxation, 0.10 eV is the correction for the cell's size, mostly for the ions' polarisation beyond it. The motion and its forces are only those within the cell. By the forces that set off that motion, the phonons' mean energy is 35 meV, and so the Huang–Rhys factor is 13. That makes the band 0.30 eV wide at half its height in the cold, and 0.39 eV at 300 K. The two states' parabolas cross 0.10 eV up, which is the classical barrier to capture without light. Any error in HSE06's gap passes into these energies.", "The charge 0 is stable by only 0.02 eV, which is within this method's error, so it may not be stable at all. Only the nearest neighbours are listed, so longer bonds may be left out.", "The remaining notes are on the crystal's structure and ground state.", "At its size, the gap in r²SCAN is typically 20 to 40% too narrow, by our tests, and can be under half the real one."]}, "run_times": {"this_property": ["Our DFT code, r²SCAN single point (28 atoms, 20 k-points): 21 s on 4 vCPUs (AMD EPYC).", "Our DFT code, HSE06 single point (28 atoms, 24 k-points): 3.4 min on 32 vCPUs (AMD EPYC).", "Our DFT code, r²SCAN single point with band energies (28 atoms, 32 k-points, bands at 4 k-points): 24 s on 4 vCPUs (AMD EPYC).", "Our DFT code, r²SCAN DFPT Γ-point phonons, permittivity and Born charges with their ground state (28 atoms, 40 k-points, 176-point k-mesh for the density and further k-points of its own for the field's response): 5.3 min on 16 vCPUs (AMD EPYC).", "pydefect, finite-size charge corrections, 18 runs: 2 to 4 s each on 4 vCPUs, summing to 49 s.", "Its runs, timed or not, include those on the perfect crystal, and any on an element, but not those behind its hull of competing phases."]}}